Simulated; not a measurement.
{"formula": "Ba2B6O9(OH)4", "space_group": "P2_1", "property": "relaxed structure and ground state", "method": {"name": "revPBE+D3", "program": "dft", "in_general": "The crystal is relaxed with density functional theory in a plane-wave PAW code, using revPBE+D3, with spin. That is revPBE, a GGA functional, with the D3(BJ) correction for dispersion forces. DFT starts from a learned potential's guess (PET-MAD or PET-OMat) where that lies near the starting structure, and from the starting structure too where the guess goes far. A few collinear magnetic orders are tried wherever a moment survives, and the relaxation keeps the starting symmetry unless such an order lowers it. All this is at 0 K, for perfectly ordered crystals, without zero-point energy, spin–orbit coupling or a Hubbard U."}, "structure": {"cell": {"a": 6.872, "b": 8.756, "c": 8.497, "beta": 100.8}, "sites": [["Ba", "2a", 0.1929, 0, 0.2835], ["Ba", "2a", 0.2464, 0.1403, 0.7646], ["H", "2a", 0.1852, 0.7992, 0.6077], ["H", "2a", 0.326, 0.5493, 0.7377], ["H", "2a", 0.3791, 0.8397, 0.0047], ["H", "2a", 0.4394, 0.27, 0.208], ["B", "2a", 0.0733, 0.3544, 0.0572], ["B", "2a", 0.0949, 0.3627, 0.3667], ["B", "2a", 0.1403, 0.6349, 0.0533], ["B", "2a", 0.3534, 0.5693, 0.4093], ["B", "2a", 0.3675, 0.4646, 0.9632], ["B", "2a", 0.4576, 0.2928, 0.452], ["O", "2a", 0.008, 0.5159, 0.0346], ["O", "2a", 0.0381, 0.2926, 0.2068], ["O", "2a", 0.0615, 0.7751, 0.0817], ["O", "2a", 0.0841, 0.8714, 0.5581], ["O", "2a", 0.1596, 0.5271, 0.3628], ["O", "2a", 0.2504, 0.2689, 0.4668], ["O", "2a", 0.2676, 0.4667, 0.7912], ["O", "2a", 0.2821, 0.3375, 0.0392], ["O", "2a", 0.3354, 0.616, 0.0413], ["O", "2a", 0.4068, 0.7232, 0.4078], ["O", "2a", 0.4156, 0.9475, 0.0166], ["O", "2a", 0.4887, 0.7205, 0.6925], ["O", "2a", 0.4977, 0.9617, 0.5485]], "relaxed_in": "revPBE+D3", "starting_structure": "a measured one from the Crystallography Open Database", "before_relaxation": {"space_group": "P2_1", "cell": {"a": 6.828, "b": 8.706, "c": 8.441, "beta": 100.61}, "sites": [["Ba", "2a", 0.1963, 0, 0.2814], ["Ba", "2a", 0.2455, 0.1389, 0.7632], ["H", "2a", 0.159, 0.8218, 0.624], ["H", "2a", 0.297, 0.5288, 0.727], ["H", "2a", 0.3889, 0.854, 0.0228], ["H", "2a", 0.462, 0.2608, 0.221], ["B", "2a", 0.0717, 0.3537, 0.0576], ["B", "2a", 0.0959, 0.362, 0.3684], ["B", "2a", 0.1409, 0.6327, 0.0528], ["B", "2a", 0.3545, 0.5709, 0.4089], ["B", "2a", 0.3665, 0.4606, 0.962], ["B", "2a", 0.4591, 0.2935, 0.4518], ["O", "2a", 0.0081, 0.5165, 0.034], ["O", "2a", 0.0356, 0.294, 0.2084], ["O", "2a", 0.0648, 0.7745, 0.0808], ["O", "2a", 0.0788, 0.8725, 0.5539], ["O", "2a", 0.1614, 0.5272, 0.3617], ["O", "2a", 0.2514, 0.2695, 0.4657], ["O", "2a", 0.2666, 0.463, 0.7915], ["O", "2a", 0.2794, 0.3351, 0.0388], ["O", "2a", 0.3353, 0.6125, 0.0419], ["O", "2a", 0.4078, 0.7248, 0.4072], ["O", "2a", 0.4179, 0.9449, 0.0167], ["O", "2a", 0.4869, 0.7213, 0.6898], ["O", "2a", 0.4963, 0.963, 0.5476]]}}, "values": {"volume_Å3_per_atom": 10.04, "density_g_per_cm3": 3.65, "formation_energy_eV_per_atom": -2.231, "band_gap_eV": 5.68, "least_direct_gap_eV": 5.68, "magnetic_order": "none"}, "measured": ["Measured at an unlisted temperature: a = 6.828 Å, b = 8.706 Å, c = 8.441 Å and β = 100.61° (Wang et al., Inorganic Chemistry, 2012; COD 4328246). The relaxed volume is 1.8% larger. In the measured cell, the relaxed fractional coordinates put every atom but H within 0.05 Å of its measured place, and every H within 0.32 Å. A measured place of H is often rough, above all where it was found with X-rays, which hardly see H and put it too near the atom that it is bonded to."], "notes_on_the_results": {"notes": ["Relaxed Ba₂B₆O₉(OH)₄: space group P2_1, 50 atoms in the primitive cell, 10.04 Å³ per atom, 3.65 g/cm³", "Neighbours: Ba1 has 10 O at 2.66 to 3.12 Å [1 more O at 3.73 Å]. Ba2 has 11 O at 2.78 to 3.16 Å [1 more O at 3.65 Å]. H1 and H3 have 1 O at 0.97 to 0.98 Å, and face 1 O at 2.01 to 2.19 Å (O–H···O 155 to 165°). H2 has 1 O at 0.98 Å, and faces 1 O at 1.95 Å (O–H···O 164°). H4 has 1 O at 1.00 Å, and faces 1 O at 1.73 Å (O–H···O 171°). B1, B2, B5 and B6 have 4 O at 1.44 to 1.52 Å. B3 and B4 have 3 O at 1.37 to 1.40 Å. O1, O3, O6 and O10 have 2 B at 1.37 to 1.52 Å (118 to 122° apart) and 2 Ba at 2.66 to 3.11 Å. O2, O5, O8 and O9 have 2 B at 1.37 to 1.52 Å (111 to 127° apart) and 1 Ba at 2.80 to 3.04 Å. O4, O7 and O11 have 1 H at 0.97 to 0.98 Å, 1 B at 1.48 to 1.49 Å and 2 Ba at 2.80 to 3.12 Å. O12 has 1 H at 1.00 Å, 1 B at 1.49 Å and 1 Ba at 2.90 Å. O13 has 2 B at 1.39 and 1.51 Å (122° apart) and 2 Ba at 2.79 and 3.16 Å. The shortest Ba–B distance is 3.31 Å.", "DFT ends in this structure both from the starting structure and from a learned potential's guess.", "Formation energy: −2.231 eV per atom, from bcc Ba (space group Im-3m), H₂ molecules, α-rhombohedral B (space group R-3m) and O₂ molecules.", "Magnetism: no moments survive from a start with parallel spins.", "Band gap (revPBE+D3): 5.68 eV, direct, at Γ."]}, "run_times": {"this_calculation": ["The learned potential PET-MAD, first guess at the structure, which DFT may not use (50 atoms): 26 s on 4 vCPUs (AMD EPYC).", "revPBE+D3 single point, 3 runs (50 atoms): from 14 s (24 k-points, spin-polarised) to 20 s (90 k-points) on 16 vCPUs (AMD EPYC), summing to 48 s.", "revPBE+D3 relaxation, 2 runs (50 atoms): 20 s (24 k-points, 9 steps) and 41 s (12 k-points, 8 steps) on 16 vCPUs (AMD EPYC).", "revPBE+D3 single point with band energies, 2 runs (50 atoms, 24 k-points): 9 s (bands at 5 k-points) and 28 s (bands at 70 k-points) on 16 vCPUs (AMD EPYC).", "s-dftd3, D3 dispersion energies at several volumes (50 atoms): 1 s on 4 vCPUs (Intel Xeon).", "Together these used 41 vCPU-minutes."]}}